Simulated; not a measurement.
{"formula": "Sc3Zn7Ga2", "space_group": "R-3m", "property": "orbital make-up of the electronic states", "method": {"name": "r²SCAN, with Löwdin's projections of the states", "program": "our DFT code", "known_error": "In our tests on 61 crystals, our DFT code and VASP agreed within 0.05 eV on a centre and 1 point on a share nine times in ten, but another choice of orbitals often changes a share by 10 to 60% of itself, and typically moves a centre by 0.1 eV, or by 0.3 for an early metal's d and 0.7 for a metal's p."}, "notes": ["Our DFT code projects the states on free atoms' orbitals, made orthogonal by Löwdin's method, and our own script averages over energy, so counts and shares are approximate.", "A shell's centre is the mean energy of the middle 80% of its filled states, over all its element's atoms, and its marks are the means around their 10% and 90% points. Its count includes its share of the bonds, so a formally empty shell has one too.", "In our tests against measurement (in arXiv:1505.05245 and arXiv:2007.11150), r²SCAN put the d states of Zn and Cd 1.6 to 3.2 eV too high.", "Energies are from the Fermi level, and states are counted down to −17 eV. A shell may have gaps between its marks, so its centre is a mean and needn't be a level. Weight in a distant band can pull a mark far out, and the centre too.", "Densities of states are of both spins, and are converged to about 5%, except beside narrow peaks and in dips. Those at the Fermi level are averaged over about 0.1 eV, so beside a steep edge they take in its tail.", "The rest of the states lies in shells that aren't named, such as most elements' outer s, or in no orbital, as between the atoms. Most metals' empty p shells aren't projected on, so their neighbours' counts and shares take in part of that weight.", "The d shell of Sc is wide enough to take in part of the neighbours' states, so its weight in the filled states and at the Fermi level can be too high."], "caution": "The crystal's structure or ground state is in some doubt; see the notes after the results.", "structure": {"cell": {"a": 5.235, "c": 24.862}, "sites": [["Sc", "3a", 0, 0, 0], ["Sc", "6c", 0, 0, 0.1422], ["Zn", "3b", 0, 0, 0.5], ["Zn", "18h", 0.1631, 0.8369, 0.2484], ["Ga", "6c", 0, 0, 0.3349]], "relaxed_in": "r²SCAN", "starting_structure": "a calculated one from the Alexandria database"}, "values": {"filled_shells": {"Sc 3d": {"electrons_per_atom": 2.1, "centre_eV": -1.48, "lower_mark_eV": -5.4, "upper_mark_eV": -0.1}, "Zn 3d": {"electrons_per_atom": 9.9, "centre_eV": -7.68, "lower_mark_eV": -8.3, "upper_mark_eV": -7.2}, "Ga 4s": {"electrons_per_atom": 1.4, "centre_eV": -6.84, "lower_mark_eV": -10.3, "upper_mark_eV": -1.9}, "Ga 4p": {"electrons_per_atom": 3.0, "centre_eV": -3.84, "lower_mark_eV": -8.4, "upper_mark_eV": -0.8}}, "states_at_the_fermi_level_per_eV_per_atom": 0.6, "mean_states_per_eV_per_atom_in_ranges_from_the_fermi_level": {"−1.5 to 0 eV": 0.45, "−0.3 to 0 eV": 0.54, "0 to 0.3 eV": 0.59, "0 to 1.5 eV": 0.45}, "shares_at_the_fermi_level_percent": {"Sc 3d": 64, "Ga 4p": 11, "Ga 4s": 2, "Zn 3d": 2, "the rest": 21}, "states_at_the_fermi_level_per_eV_per_atom_of_its_element": {"Sc 3d": 1.55, "Zn 3d": 0.018, "Ga 4s": 0.072, "Ga 4p": 0.4}}, "ground_state": {"method": "r²SCAN", "program": "our DFT code", "energy_above_hull_meV_per_atom": 117, "magnetic_order": "antiferromagnetic", "kind_of_order_is_decided_in_this_method": false}, "notes_on_the_results": {"notes": ["Within 1.5 eV of the Fermi level the density of states, per eV and atom and averaged over about 0.1 eV, is highest (0.60) at +0.05 eV. Within 1.5 eV of the Fermi level it is lowest (0.31) at +1.30 eV.", "The remaining notes are on the crystal's structure and ground state.", "The magnetic order is undecided, since the lowest states are too close to rank with confidence. DFT often gives a metal weak moments that the real one lacks, so this one's may not be real."]}, "run_times": {"this_property": ["Our DFT code, r²SCAN single point with density of states (24 atoms, 196 k-points, 1,352-point k-mesh for the density of states, spin-polarised): 5.6 min on 16 vCPUs (Intel Xeon)."]}}